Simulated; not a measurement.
{"formula": "TaNb2Ge6", "space_group": "C222", "property": "orbital make-up of the electronic states", "method": {"name": "r²SCAN, with Löwdin's projections of the states", "program": "our DFT code", "known_error": "In our tests on 61 crystals, our DFT code and VASP agreed within 0.05 eV on a centre and 1 point on a share nine times in ten, but another choice of orbitals often changes a share by 10 to 60% of itself, and typically moves a centre by 0.1 eV, or by 0.3 for an early metal's d and 0.7 for a metal's p."}, "notes": ["Our DFT code projects the states on free atoms' orbitals, made orthogonal by Löwdin's method, and our own script averages over energy, so counts and shares are approximate.", "A shell's centre is the mean energy of the middle 80% of its filled states, over all its element's atoms, and its marks are the means around their 10% and 90% points. Its count includes its share of the bonds, so a formally empty shell has one too.", "Energies are from the Fermi level, and states are counted down to −17 eV. A shell may have gaps between its marks, so its centre is a mean and needn't be a level. Weight in a distant band can pull a mark far out, and the centre too.", "Densities of states are of both spins, and are converged to about 5%, except beside narrow peaks and in dips. Those at the Fermi level are averaged over about 0.1 eV, so beside a steep edge they take in its tail.", "The rest of the states lies in shells that aren't named, such as most elements' outer s, or in no orbital, as between the atoms. Most metals' empty p shells aren't projected on, so their neighbours' counts and shares take in part of that weight.", "These states are calculated without spin–orbit coupling, which would split Ta 5d."], "values": {"filled_shells": {"Ta 5d": {"electrons_per_atom": 4.2, "centre_eV": -2.8, "lower_mark_eV": -7.6, "upper_mark_eV": -0.8}, "Nb 4d": {"electrons_per_atom": 4.5, "centre_eV": -2.7, "lower_mark_eV": -7.4, "upper_mark_eV": -0.7}, "Ge 4s": {"electrons_per_atom": 1.3, "centre_eV": -8.93, "lower_mark_eV": -12.3, "upper_mark_eV": -3.6}, "Ge 4p": {"electrons_per_atom": 2.6, "centre_eV": -4.13, "lower_mark_eV": -9.6, "upper_mark_eV": -1.6}}, "states_at_the_fermi_level_per_eV_per_atom": 0.45, "mean_states_per_eV_per_atom_in_ranges_from_the_fermi_level": {"−1.5 to 0 eV": 0.33, "−0.3 to 0 eV": 0.36, "0 to 0.3 eV": 0.34, "0 to 1.5 eV": 0.35}, "shares_at_the_fermi_level_percent": {"Nb 4d": 48, "Ge 4p": 24, "Ta 5d": 20, "Ge 4s": 5, "the rest": 3}, "states_at_the_fermi_level_per_eV_per_atom_of_its_element": {"Ta 5d": 0.82, "Nb 4d": 0.96, "Ge 4s": 0.035, "Ge 4p": 0.16}}, "structure": {"cell": {"a": 4.975, "b": 8.614, "c": 6.769}, "sites": [["Ta", "2a", 0, 0, 0], ["Nb", "4k", 0.25, 0.25, 0.6678], ["Ge", "4g", 0, 0.3367, 0], ["Ge", "8l", 0.2449, 0.4178, 0.3334]], "relaxed_in": "r²SCAN", "starting_structure": "a calculated one from the Alexandria database"}, "ground_state": {"method": "r²SCAN", "program": "our DFT code", "energy_above_hull_meV_per_atom": 8, "magnetic_order": "none"}, "notes_on_the_results": {"notes": ["Within 1.5 eV of the Fermi level the density of states, per eV and atom and averaged over about 0.1 eV, is highest (0.59) at +1.00 eV. It stays above half of that from +0.68 to +1.28 eV. Within 1.5 eV of the Fermi level it is lowest (0.17) at −0.45 eV."]}, "run_times": {"this_property": ["Our DFT code, r²SCAN single point with density of states (9 atoms, 384 k-points, 2,250-point k-mesh for the density of states): 37 s on 16 vCPUs (AMD EPYC)."]}}